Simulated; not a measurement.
{"formula": "AuScSnSe3", "space_group": "Pnma", "property": "orbital make-up of the electronic states", "method": {"name": "r²SCAN+rVV10, with Löwdin's projections of the states", "program": "our DFT code", "known_error": "In our tests on 61 crystals, our DFT code and VASP agreed within 0.05 eV on a centre and 1 point on a share nine times in ten, but another choice of orbitals often changes a share by 10 to 60% of itself, and typically moves a centre by 0.1 eV, or by 0.3 for an early metal's d and 0.7 for a metal's p."}, "notes": ["Our DFT code projects the states on free atoms' orbitals, made orthogonal by Löwdin's method, and our own script averages over energy, so counts and shares are approximate.", "A shell's centre is the mean energy of the middle 80% of its filled states, over all its element's atoms, and its marks are the means around their 10% and 90% points. Its count includes its share of the bonds, so a formally empty shell has one too.", "Energies are from the valence-band top, and states are counted down to −12 eV, or −17 for Sc 3d, Sn 5s, Sn 5p and Se 4p. A shell may have gaps between its marks, so its centre is a mean and needn't be a level. Weight in a distant band can pull a mark far out, and the centre too.", "The shares of the highest filled and the lowest empty state are means over any states that are degenerate with them. Those within 0.3 eV can differ, since a flatter band nearby can outweigh that state.", "The rest of the states lies in shells that aren't named, such as most elements' outer s, or in no orbital, as between the atoms. Most metals' empty p shells aren't projected on, so their neighbours' counts and shares take in part of that weight.", "The d shell of Sc is wide enough to take in part of the neighbours' states, so its weight in the filled states can be too high.", "These states are calculated without spin–orbit coupling, which would split Au 5d, Se 4p and Sn 5p."], "caution": "The crystal's structure or ground state is in some doubt; see the notes after the results.", "values": {"filled_shells": {"Au 5d": {"electrons_per_atom": 9.5, "centre_eV": -4.48, "lower_mark_eV": -5.7, "upper_mark_eV": -2.6}, "Sc 3d": {"electrons_per_atom": 1.6, "centre_eV": null, "lower_mark_eV": null, "upper_mark_eV": -1.4}, "Sn 5s": {"electrons_per_atom": 1.8, "centre_eV": -6.4, "lower_mark_eV": -9.4, "upper_mark_eV": -1.0}, "Sn 5p": {"electrons_per_atom": 1.9, "centre_eV": null, "lower_mark_eV": null, "upper_mark_eV": -1.7}, "Se 4p": {"electrons_per_atom": 4.6, "centre_eV": -3.14, "lower_mark_eV": -5.8, "upper_mark_eV": -1.4}}, "shares_within_0.3_eV_of_the_valence_band_top_percent": {"Se 4p": 52, "Sn 5s": 21, "Au 5d": 11, "Sc 3d": 5, "Sn 5p": 4, "the rest": 7}, "shares_within_0.3_eV_of_the_conduction_band_bottom_percent": {"Sn 5p": 35, "Sc 3d": 23, "Se 4p": 17, "Au 5d": 9, "Sn 5s": 1, "the rest": 15}, "shares_of_the_highest_filled_state_percent": {"Se 4p": 52, "Sn 5s": 22, "Au 5d": 11, "Sc 3d": 6, "Sn 5p": 3, "the rest": 6}, "shares_of_the_lowest_empty_state_percent": {"Sn 5p": 35, "Sc 3d": 20, "Se 4p": 18, "Au 5d": 12, "the rest": 16}}, "structure": {"cell": {"a": 9.933, "b": 3.944, "c": 14.988}, "sites": [["Au", "4c", 0.1865, 0.25, 0.1498], ["Sc", "4c", 0.161, 0.25, 0.4618], ["Sn", "4c", 0.0136, 0.25, 0.7978], ["Se", "4c", 0.1595, 0.25, 0.9893], ["Se", "4c", 0.2894, 0.25, 0.2972], ["Se", "4c", 0.5028, 0.25, 0.8924]], "relaxed_in": "r²SCAN+rVV10", "starting_structure": "a calculated one from the Open Quantum Materials Database"}, "ground_state": {"method": "r²SCAN+rVV10", "program": "our DFT code", "energy_above_hull_meV_per_atom": 46, "magnetic_order": "none"}, "notes_on_the_results": {"notes": ["Part of Sc 3d lies far down, among the s bands, which pull its lower mark down to −9.0 eV, and can pull its centre too, which comes out at −2.96 eV, so neither is given as a value.", "Part of Sn 5p lies far down, among the s bands, which pull its lower mark down to −11.6 eV, and can pull its centre too, which comes out at −4.57 eV, so neither is given as a value.", "The remaining notes are on the crystal's structure and ground state.", "In r²SCAN+rVV10, a gap as narrow as this crystal's is often half the real one, or less."]}, "run_times": {"this_property": ["Our DFT code, r²SCAN+rVV10 single point with density of states (24 atoms, 72 k-points, 336-point k-mesh for the density of states): 97 s on 16 vCPUs (AMD EPYC)."]}}